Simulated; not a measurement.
{"formula": "Ta2NbGa", "space_group": "P4/mmm", "property": "plasma frequency and Fermi velocity", "method": {"name": "r²SCAN", "program": "The DFT code and BoltzTraP2 26.3.1", "known_error": "In our tests on 28 metals, its plasma frequencies missed the measured ones by 13% in the median and were mostly too high, most of all in the magnets Fe and FeSn, at 1.7 and 2.6 times the measured."}, "notes": ["BoltzTraP2 interpolated the bands from 660 irreducible k-points. The sums over the Fermi surface are at 300 K, without spin–orbit coupling. The plasma frequency is Drude's, unscreened. All electrons are taken to have one mean free path λ, which isn't calculated. Correlations that make electrons heavier are left out."], "structure": {"cell": {"a": 3.388, "c": 5.975}, "sites": [["Ta", "2g", 0, 0, 0.2566], ["Nb", "1c", 0.5, 0.5, 0], ["Ga", "1d", 0.5, 0.5, 0.5]], "relaxed_in": "r²SCAN", "starting_structure": "a calculated one from the Alexandria database"}, "values": {"plasma_frequency_eV": 4.14, "rms_fermi_velocity_1e5_m_per_s": 4.83, "resistivity_times_mean_free_path_1e-16_ohm_m2": 14.7, "lowest_plasma_frequency_eV": 3.81, "highest_plasma_frequency_eV": 4.74, "resistivity_times_mean_free_path_along_best_axis_1e-16_ohm_m2": 11.4, "resistivity_times_mean_free_path_along_worst_axis_1e-16_ohm_m2": 17.2}, "ground_state": {"method": "r²SCAN", "program": "dft", "energy_above_hull_meV_per_atom": 92, "magnetic_order": "none"}, "notes_on_the_results": {"notes": ["The plasma frequency is 3.81 eV in the ab plane and 4.74 along c, with a root mean square of 4.14. On their own k-mesh, these sums have 0.48 states per eV and atom at the Fermi level.", "The resistivity times λ is 17.2 × 10⁻¹⁶ Ω m² in the ab plane and 11.4 along c, with a harmonic mean of 14.7."]}, "run_times": {"this_property": ["r²SCAN single point with band energies, 5 runs (4 atoms, 640 k-points): from 9 s (bands at 108 k-points) to 14 s (bands at 320 k-points) on 4 vCPUs (AMD EPYC), summing to 55 s.", "BoltzTraP2, band interpolation and Boltzmann transport, 3 runs (4 atoms): from 4 s (4 bands, 108 irreducible k-points) to 10 s (5 bands, 660 irreducible k-points) on 4 vCPUs (AMD EPYC), summing to 20 s.", "Together these used 5.0 vCPU-minutes."]}}